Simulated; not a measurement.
{"formula": "Ag2Mg2TeO6", "space_group": "C2/m", "property": "effective masses", "method": {"name": "r²SCAN without spin–orbit coupling or phonons, as the bare bands' conductivity masses, averaged over each edge's carriers at 300 K", "program": "The DFT code and BoltzTraP2 26.3.1", "known_error": "In our tests against HSE06 with spin–orbit coupling, r²SCAN's mean masses were 8% off for the electrons of 12 semiconductors and 13% off for the holes of nine, which were mostly too light."}, "notes": ["A carrier's mass is the harmonic mean over directions.", "The distance to the next band is the least at one k-point, among the states within 0.1 eV of the edge.", "Coordinates of k are in the reciprocal axes of the conventional cell.", "The remaining notes are on the crystal's structure and ground state.", "r²SCAN puts Cu's and Ag's filled d levels too high, so such a compound's gap is typically 0.8 to 1.5 eV too narrow, and can close."], "values": {"electron_mass_mₑ": 0.54, "electron_masses_by_direction_mₑ": {"at 4° from the normal to the ab plane": 0.42, "along b": 0.59, "at 4° from a": 0.66}, "electron_density_of_states_mass_mₑ": 0.54, "effective_density_of_conduction_states_at_300_K_per_cm3": 9.9e+18, "conduction_bottom_at": "Γ", "distance_to_the_next_conduction_band_eV": 2.99, "hole_mass_mₑ": 1.9, "hole_masses_by_direction_mₑ": {"along [10−1]": 1.1, "along b": 1.9, "at 9° from [101]": 6.7}, "hole_density_of_states_mass_mₑ": 2.5, "effective_density_of_valence_states_at_300_K_per_cm3": 1e+20, "valence_top_at": "zone-boundary point k = (0, 0, 0.5)", "distance_to_the_next_valence_band_eV": 1.17}, "structure": {"cell": {"a": 5.293, "b": 9.196, "c": 6.321, "beta": 99.27}, "sites": [["Ag", "4g", 0, 0.1628, 0], ["Mg", "4h", 0, 0.3368, 0.5], ["Te", "2c", 0, 0, 0.5], ["O", "4i", 0.3354, 0, 0.6591], ["O", "8j", 0.1211, 0.1581, 0.3338]], "relaxed_in": "r²SCAN", "starting_structure": "a calculated one from the Alexandria database"}, "ground_state": {"method": "r²SCAN", "program": "dft", "energy_above_hull_meV_per_atom": 17, "magnetic_order": "none"}, "run_times": {"this_property": ["r²SCAN single point with band energies (11 atoms, 75 k-points, bands at 114 k-points): 17 s on 4 vCPUs (AMD EPYC).", "r²SCAN single point with band energies, 4 runs (11 atoms, 75 k-points): from 9 s (bands at 275 k-points) to 15 s (bands at 320 k-points) on 16 vCPUs (AMD EPYC), summing to 42 s.", "BoltzTraP2, band interpolation and Boltzmann transport (11 atoms, 2 bands, 608 irreducible k-points): 7 s on 4 vCPUs (Intel Xeon).", "Together these used 13 vCPU-minutes."]}}